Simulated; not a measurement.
{"formula": "HgCd4Se5", "space_group": "R3m", "property": "electric field gradients and quadrupole couplings", "method": {"name": "r²SCAN+rVV10", "program": "dft", "known_error": "These runs use's own PAW data, which differ from the ground state's."}, "notes": ["The gradients are for atoms at rest. Vzz is the tensor's principal value of largest size. A coupling is the size of eQVzz/h, for the isotope's tabulated quadrupole moment Q (Stone, IAEA, INDC(NDS)-0833, 2021). A site's number counts its element's sites in the structure's order.", "Spin–orbit coupling is left out, which can move the gradients at and beside Hg. In our tests it moved some heavy elements' by next to nothing, and Bi's in Bi₂Se₃ by over half.", "We haven't compared a gradient at Hg with measurement, so the known error doesn't cover it.", "The remaining notes are on the crystal's structure and ground state.", "The ground state's two gaps alone don't show whether spin–orbit coupling has inverted the bands.", "With spin–orbit coupling a gap in r²SCAN+rVV10 is usually too narrow, unless the bands are inverted, so it needn't be nearer the real one than the gap without."], "caution": "The crystal's structure or ground state is in some doubt; see the notes after the results.", "values": {"sites": {"Hg": {"Vzz_1e21_V_per_m2": -0.69, "asymmetry": 0.0, "Vzz_axis": "along c (towards a neighbouring Se)", "isotope": "201Hg", "quadrupole_coupling_size_MHz": 6.42, "highest_NQR_line_MHz": 3.21}, "Cd1": {"Vzz_1e21_V_per_m2": 0.053, "asymmetry": 0.0}, "Cd2": {"Vzz_1e21_V_per_m2": 0.31, "asymmetry": 0.0}, "Cd3": {"Vzz_1e21_V_per_m2": 0.22, "asymmetry": 0.0}, "Cd4": {"Vzz_1e21_V_per_m2": 0.037, "asymmetry": 0.0}, "Se1": {"Vzz_1e21_V_per_m2": 5.39, "asymmetry": 0.0}, "Se2": {"Vzz_1e21_V_per_m2": -0.2, "asymmetry": 0.0}, "Se3": {"Vzz_1e21_V_per_m2": -0.184, "asymmetry": 0.0}, "Se4": {"Vzz_1e21_V_per_m2": -5.38, "asymmetry": 0.0}, "Se5": {"Vzz_1e21_V_per_m2": -0.24, "asymmetry": 0.0}}}, "structure": {"cell": {"a": 4.323, "c": 52.878}, "sites": [["Hg", "3a", 0, 0, 0], ["Cd", "3a", 0, 0, 0.1997], ["Cd", "3a", 0, 0, 0.4], ["Cd", "3a", 0, 0, 0.5995], ["Cd", "3a", 0, 0, 0.7999], ["Se", "3a", 0, 0, 0.0503], ["Se", "3a", 0, 0, 0.2497], ["Se", "3a", 0, 0, 0.45], ["Se", "3a", 0, 0, 0.6494], ["Se", "3a", 0, 0, 0.8499]], "relaxed_in": "r²SCAN+rVV10", "starting_structure": "a calculated one from the Alexandria database"}, "ground_state": {"method": "r²SCAN+rVV10", "program": "dft", "energy_above_hull_meV_per_atom": 7, "magnetic_order": "none"}, "notes_on_the_results": {"notes": ["The remaining notes are on the crystal's structure and ground state.", "In r²SCAN+rVV10, a gap as narrow as this crystal's is often half the real one, or less."]}, "run_times": {"this_property": ["r²SCAN+rVV10 single point with electric field gradients (10 atoms, 169 k-points): 26 s on 4 vCPUs (Intel Xeon)."]}}